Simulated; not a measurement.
{"subject": "A step of wet etching: the Si–O bond of Si(OH)₃–OH, attacked in water by H₃PO₄, with no further water molecules", "context": "The molecule can be a dissolved product of etching. The etchant is met in hot phosphoric acid. Clusters and etchants are crossed systematically, so this needn't be a workable etch, and one step's rate isn't a film's etch rate.", "cluster_smiles": "O[Si:1](O)(O)[OH:2]", "etchant_smiles": "[OH:3]P(O)(O)=O", "numbered_atoms": "1 is the centre, 2 leaves it, and 3 or an atom like it attacks. Protons on N, O, S and halogens are free to move, so the names are of the starting forms.", "total_charge": 0, "method": {"search": "A learned potential (OrbMol-v2), with a correction for the solvent that we fitted to DFT, searched at random for the complexes, intermediates and saddles, with protons passing directly or by way of the other molecules. It kept only paths on which the named etchant breaks the named bond, though a water may bind the centre too, and which leave the cluster's other bonds whole. So an attack by another of the molecules, on another bond or on a capping group may be faster. Most of that search ran on a quicker network that we taught to copy the potential, which then refined the lowest. All structures are closed shells, so no path by way of radicals, or of the solid's own electrons and holes, was searched.", "structures_and_vibrations": "B3LYP-D4 in PySCF, in a C-PCM continuum of water with SMD's radii (but at least 2 Å for metals), then converged the lowest candidates, followed each saddle downhill to both its ends by relaxations in short steps, and gave the vibrations, by differences of its forces. Its basis is def2-SVP on H to F, and def2-TZVP on heavier atoms without the main groups' f functions, with diffuse functions on N, chalcogens and halogens. Every structure, vibration and energy here is from DFT or beyond. ", "energies": "Final energies are single points by PySCF, in the def2-TZVPD basis with density fitting, in SMD's continuum of water at 25 °C, with SMD18's radii for Br and I and at least 2 Å for each metal. Elements past Kr have def2's scalar-relativistic core potentials, and there is no other relativity, no spin–orbit coupling and no counterpoise correction. The second continuum is C-PCM, with 1.2 times the van der Waals radii (1.32 Å for H, and at least 2.4 Å for metals) and no surface tensions. The values in a vacuum are on the same structures. There most ions with two or more negative charges don't bind their last electrons, which only the basis holds in. CCSD(T) is a composite estimate of its basis limit in a vacuum, with ωB97M-V's solvation energy added: Hartree–Fock in quadruple zeta, MP2's correlation extrapolated from triple and quadruple zeta (both by PySCF), and Psi4's DLPNO-CCSD(T) less its local MP2 in triple zeta, with its normal cut-offs, but for a tight one on pairs and looser ones on triples. The bases are jun-cc-pV(n+d)Z for H, B to F and Al to Cl, cc-pwCVnZ for the d block, and aug-cc-pwCVnZ less its highest diffuse shell for the heavier p block, with core potentials from Cu on. The d block's outer cores and the heavier p block's d shells are correlated, and other cores are frozen. On 14 small reactions of ours, the local approximation was 0.014 eV (0.6% of their mean size) from canonical CCSD(T) on average, and at most 0.04 eV (3%), and bound every complex a little too weakly.", "charges_and_bond_orders": "Charges, Wiberg's bond orders (both in intrinsic atomic orbitals) and frontier levels are ωB97M-V's in SMD. Atoms are numbered by their lines in that point's own structure, and angles are in degrees.", "free_energies": "A free energy adds to each method's energy the zero-point and thermal terms of a rigid rotor and harmonic oscillator, with Grimme's free-rotor entropy for soft modes, at 1 mol/L. Each state is the lowest arrangement that was found for it, with no symmetry number or entropy of conformers, so values are for one bond. Changes of conformer and of hydrogen bonds, the moves of protons away from an intermediate's centre or within the reactants' and products' complexes, and a metal's uptake of water are all taken to be fast.", "barriers_and_rates": "The barrier is the largest rise in free energy along the path, from the separate reactants, their complex, or any intermediate that is reached before that rise's top. B3LYP-D4, with estimated thermal terms, judges which minima off the path are so reached. But where such a minimum seemed deep enough to raise the barrier, and its way in lay within about 30 kJ/mol of that top, ωB97M-V at 25 °C settles it for all methods. Every method's barrier is along the path that is lowest by ωB97M-V, which needn't be its own lowest. Rates are Eyring's, with no tunnelling or recrossing. The continuum is that of pure water at 25 °C at every temperature, which is a rough stand-in for a hot or concentrated bath, and its own entropy is counted in the energy. Bringing molecules together costs a gas's entropy here, so a barrier from the separate reactants probably grows too fast with temperature, by roughly 15 kJ/mol in 100 K, and these rates give no reliable activation energy."}, "known_errors": "These calculations missed their check against measurements, in every method. On 31 measured rates of molecules in water, ωB97M-V's barriers are 13 kJ/mol (17%) off on average, which is over a hundredfold in rate. It orders 49 of 53 clearly different pairs of molecules' rates rightly, but its differences are about as far off as the measured ones are large. Against 19 etch rates of Si, Ge and their compounds, each taken as one site's barrier, it's 27 kJ/mol (30%) off, and orders only 16 of 21 clear pairs rightly, so it doesn't predict selectivities. Its 22 activation energies are 30 kJ/mol (51%) too low on average. No molecule tested an oxidation, fluoride's attack on Si, or any bond of Si or Ge but Si–O, and nothing tested HfO₂, ZrO₂, a low-k film or any III–V compound but AlN. For Si–O bonds, ωB97M-V's barriers are 13 kJ/mol (19%) too high on average for four methylsiloxanes with H₃O⁺ and OH⁻, but 30 (30%) too low against six etch rates of silica. In our own tests, three new searches in place of the one, with an earlier and less thorough way of following them up, moved 102 barriers by 4 kJ/mol (6%) on average, 13 of them by over 10, and by at most 26. Converging and vibrating the structures again in a triple-zeta basis on every atom moved 21 smaller cases' barriers by 1.2 kJ/mol (1.4%) on average, and by at most 4. The forces leave out the grid's response. Adding it, on a finer grid, moved 34 structures' free energies by 0.3 kJ/mol on average (0.4% of a typical barrier), and by at most 3.", "separate_reactants": {"about": "The zero of every level is the cluster alone at 1 mol/L, and the etchant together with its waters at 1 mol/L, each in the continuum.", "cluster": {"centre": "Si2", "centre's_charge": 1.97, "centre's_neighbours": [{"atoms": "Si2–O5", "group": "OH, which leaves", "length_ang": 1.635, "bond_order": 0.75, "charge": -0.92, "hydrogen_bonds_accepted": 0}, {"atoms": "Si2–O1", "group": "OH", "length_ang": 1.635, "bond_order": 0.75, "charge": -0.92, "hydrogen_bonds_accepted": 0, "angle_from_the_leaving_atom": 114}, {"atoms": "Si2–O3", "group": "OH", "length_ang": 1.635, "bond_order": 0.75, "charge": -0.92, "hydrogen_bonds_accepted": 0, "angle_from_the_leaving_atom": 101}, {"atoms": "Si2–O4", "group": "OH", "length_ang": 1.635, "bond_order": 0.75, "charge": -0.92, "hydrogen_bonds_accepted": 0, "angle_from_the_leaving_atom": 114}], "highest_filled_eV": -11.397, "lowest_empty_eV": 0.559}, "etchant_with_its_waters": {"molecules": "H₃PO₄", "highest_filled_eV": -11.412}}, "mechanism": "associative: the centre takes a new group, and the bond breaks afterwards", "lowest_path_found": [{"point": "the reactants' complex", "molecules": "SiH₄O₄ + H₃PO₄", "free_energy_at_25_C_kJ_per_mol": {"ωB97M-V": 15.0, "PBE0-D3(BJ)": 9.9, "r²SCAN-D4": 10.1, "LC-ωPBE-D3(BJ)": 14.7, "CCSD(T)": 15.6, "ωB97M-V in C-PCM": 14.1}, "energy_without_thermal_terms_by_ωB97M-V_kJ_per_mol": -40.4, "centre": "Si2", "centre's_charge": 1.97, "centre's_neighbours": [{"atoms": "Si2–O5", "group": "OH, which leaves", "length_ang": 1.646, "bond_order": 0.71, "charge": -0.88, "hydrogen_bonds_accepted": 1}, {"atoms": "Si2–O1", "group": "OH", "length_ang": 1.623, "bond_order": 0.79, "charge": -0.9, "hydrogen_bonds_accepted": 0, "angle_from_the_leaving_atom": 114}, {"atoms": "Si2–O3", "group": "OH", "length_ang": 1.627, "bond_order": 0.77, "charge": -0.91, "hydrogen_bonds_accepted": 0, "angle_from_the_leaving_atom": 113}, {"atoms": "Si2–O4", "group": "OH", "length_ang": 1.647, "bond_order": 0.71, "charge": -0.88, "hydrogen_bonds_accepted": 1, "angle_from_the_leaving_atom": 100}]}, {"point": "saddle 1", "what": "Between the two ends of its descents, Si2–O10 forms and H17 moves from O9 to O1.", "unstable_mode_per_cm": "382i", "that_mode_mostly_changes": ["O9–H17", "O1–H17"], "free_energy_at_25_C_kJ_per_mol": {"ωB97M-V": 60.1, "PBE0-D3(BJ)": 55.8, "r²SCAN-D4": 52.4, "LC-ωPBE-D3(BJ)": 56.3, "CCSD(T)": 65.1, "ωB97M-V in C-PCM": 59.6}, "energy_without_thermal_terms_by_ωB97M-V_kJ_per_mol": 9.7, "centre": "Si2", "centre's_charge": 1.91, "centre's_neighbours": [{"atoms": "Si2–O5", "group": "OH, which leaves", "length_ang": 1.691, "bond_order": 0.65, "charge": -0.95, "hydrogen_bonds_accepted": 0}, {"atoms": "Si2–O1", "group": "OH₂", "length_ang": 1.74, "bond_order": 0.54, "charge": -0.74, "hydrogen_bonds_accepted": 0, "angle_from_the_leaving_atom": 89}, {"atoms": "Si2–O3", "group": "OH", "length_ang": 1.657, "bond_order": 0.73, "charge": -0.92, "hydrogen_bonds_accepted": 0, "angle_from_the_leaving_atom": 97}, {"atoms": "Si2–O4", "group": "OH", "length_ang": 1.655, "bond_order": 0.73, "charge": -0.92, "hydrogen_bonds_accepted": 0, "angle_from_the_leaving_atom": 97}, {"atoms": "Si2–O10", "group": "O(P)", "length_ang": 1.953, "bond_order": 0.39, "charge": -0.99, "hydrogen_bonds_accepted": 0, "angle_from_the_leaving_atom": 172}], "other_changing_bonds": [{"atoms": "O1–H17", "length_ang": 1.133, "bond_order": 0.48}, {"atoms": "O9–H17", "length_ang": 1.296, "bond_order": 0.33}]}, {"point": "intermediate 1", "what": "an adduct", "molecules": "SiH₇PO₈", "free_energy_at_25_C_kJ_per_mol": {"ωB97M-V": 33.5, "PBE0-D3(BJ)": 35.7, "r²SCAN-D4": 33.7, "LC-ωPBE-D3(BJ)": 34.2, "CCSD(T)": 35.7, "ωB97M-V in C-PCM": 34.9}, "energy_without_thermal_terms_by_ωB97M-V_kJ_per_mol": -26.4, "note": "It's the same molecule as intermediate 2, but for its conformer and any protons away from the centre, with a like group named as the one that leaves. So no saddle need be crossed between them.", "centre": "Si2", "centre's_charge": 1.91, "centre's_neighbours": [{"atoms": "Si2–O5", "group": "OH, which leaves", "length_ang": 1.659, "bond_order": 0.7, "charge": -0.89, "hydrogen_bonds_accepted": 1}, {"atoms": "Si2–O1", "group": "OH", "length_ang": 1.648, "bond_order": 0.74, "charge": -0.91, "hydrogen_bonds_accepted": 0, "angle_from_the_leaving_atom": 119}, {"atoms": "Si2–O3", "group": "OH", "length_ang": 1.647, "bond_order": 0.74, "charge": -0.91, "hydrogen_bonds_accepted": 0, "angle_from_the_leaving_atom": 119}, {"atoms": "Si2–O4", "group": "OH₂", "length_ang": 2.029, "bond_order": 0.31, "charge": -0.68, "hydrogen_bonds_accepted": 0, "angle_from_the_leaving_atom": 86}, {"atoms": "Si2–O6", "group": "O(P)", "length_ang": 1.748, "bond_order": 0.54, "charge": -0.98, "hydrogen_bonds_accepted": 0, "angle_from_the_leaving_atom": 93}]}, {"point": "intermediate 2", "what": "an adduct", "molecules": "SiH₇PO₈", "free_energy_at_25_C_kJ_per_mol": {"ωB97M-V": 31.1, "PBE0-D3(BJ)": 33.4, "r²SCAN-D4": 31.4, "LC-ωPBE-D3(BJ)": 31.9, "CCSD(T)": 33.4, "ωB97M-V in C-PCM": 32.1}, "energy_without_thermal_terms_by_ωB97M-V_kJ_per_mol": -26.4, "note": "It's the same molecule as intermediate 1, but for its conformer and any protons away from the centre, with a like group named as the one that leaves. So no saddle need be crossed between them.", "centre": "Si2", "centre's_charge": 1.91, "centre's_neighbours": [{"atoms": "Si2–O5", "group": "OH₂, which leaves", "length_ang": 2.029, "bond_order": 0.31, "charge": -0.68, "hydrogen_bonds_accepted": 0}, {"atoms": "Si2–O1", "group": "OH", "length_ang": 1.648, "bond_order": 0.74, "charge": -0.91, "hydrogen_bonds_accepted": 0, "angle_from_the_leaving_atom": 83}, {"atoms": "Si2–O3", "group": "OH", "length_ang": 1.647, "bond_order": 0.74, "charge": -0.91, "hydrogen_bonds_accepted": 0, "angle_from_the_leaving_atom": 84}, {"atoms": "Si2–O4", "group": "OH", "length_ang": 1.658, "bond_order": 0.7, "charge": -0.89, "hydrogen_bonds_accepted": 1, "angle_from_the_leaving_atom": 86}, {"atoms": "Si2–O10", "group": "O(P)", "length_ang": 1.748, "bond_order": 0.54, "charge": -0.98, "hydrogen_bonds_accepted": 0, "angle_from_the_leaving_atom": 180}]}, {"point": "saddle 2", "what": "Between the two ends of its descents, Si2–O5 breaks.", "unstable_mode_per_cm": "56i", "that_mode_mostly_changes": ["Si2–O5"], "free_energy_at_25_C_kJ_per_mol": {"ωB97M-V": 33.6, "PBE0-D3(BJ)": 35.8, "r²SCAN-D4": 33.9, "LC-ωPBE-D3(BJ)": 36.3, "CCSD(T)": 35.3, "ωB97M-V in C-PCM": 30.0}, "energy_without_thermal_terms_by_ωB97M-V_kJ_per_mol": -16.7, "centre": "Si2", "centre's_charge": 1.94, "centre's_neighbours": [{"atoms": "Si2–O5", "group": "OH₂, which leaves", "length_ang": 2.657, "bond_order": 0.1, "charge": -0.77, "hydrogen_bonds_accepted": 0}, {"atoms": "Si2–O1", "group": "OH", "length_ang": 1.634, "bond_order": 0.75, "charge": -0.89, "hydrogen_bonds_accepted": 1, "angle_from_the_leaving_atom": 79}, {"atoms": "Si2–O3", "group": "OH", "length_ang": 1.636, "bond_order": 0.74, "charge": -0.89, "hydrogen_bonds_accepted": 1, "angle_from_the_leaving_atom": 78}, {"atoms": "Si2–O4", "group": "OH", "length_ang": 1.62, "bond_order": 0.78, "charge": -0.9, "hydrogen_bonds_accepted": 0, "angle_from_the_leaving_atom": 79}, {"atoms": "Si2–O10", "group": "O(P)", "length_ang": 1.682, "bond_order": 0.62, "charge": -0.98, "hydrogen_bonds_accepted": 0, "angle_from_the_leaving_atom": 176}]}, {"point": "the products' complex", "molecules": "SiH₅PO₇ + H₂O", "free_energy_at_25_C_kJ_per_mol": {"ωB97M-V": 3.2, "PBE0-D3(BJ)": -1.7, "r²SCAN-D4": -0.5, "LC-ωPBE-D3(BJ)": 2.0, "CCSD(T)": 3.1, "ωB97M-V in C-PCM": 4.9}, "energy_without_thermal_terms_by_ωB97M-V_kJ_per_mol": -47.8, "centre": "Si2", "centre's_charge": 1.97, "centre's_neighbours": [{"atoms": "Si2–O5", "group": "OH₂, which leaves", "length_ang": 3.777, "bond_order": 0, "charge": -0.7, "hydrogen_bonds_accepted": 2}, {"atoms": "Si2–O1", "group": "OH", "length_ang": 1.617, "bond_order": 0.8, "charge": -0.93, "hydrogen_bonds_accepted": 0}, {"atoms": "Si2–O3", "group": "OH", "length_ang": 1.624, "bond_order": 0.77, "charge": -0.91, "hydrogen_bonds_accepted": 0}, {"atoms": "Si2–O4", "group": "OH", "length_ang": 1.624, "bond_order": 0.77, "charge": -0.91, "hydrogen_bonds_accepted": 0}, {"atoms": "Si2–O10", "group": "O(P)", "length_ang": 1.665, "bond_order": 0.63, "charge": -0.98, "hydrogen_bonds_accepted": 0}]}], "barrier": {"at_25_C_kJ_per_mol": {"ωB97M-V": 60.1, "PBE0-D3(BJ)": 55.8, "r²SCAN-D4": 52.4, "LC-ωPBE-D3(BJ)": 56.3, "CCSD(T)": 65.1, "ωB97M-V in C-PCM": 59.6}, "range_over_the_methods_kJ_per_mol": 12.7, "that_range_as_percent_of_ωB97M-V's_barrier": 21, "by_ωB97M-V_it_runs": "from the separate reactants to saddle 1", "its_parts_by_ωB97M-V_kJ_per_mol": {"energy_in_a_vacuum": -24.6, "the_continuum": 34.3, "zero_point_energy": 1.0, "thermal_enthalpy": -1.3, "minus_T_times_entropy": 50.7}, "the_same_rise_by_the_structures'_B3LYP-D4_kJ_per_mol": 63.3}, "rates": [{"celsius": 25, "barrier_by_ωB97M-V_kJ_per_mol": 60.1, "log10_of_the_rate_per_second_with_1_mol_per_L_of_etchant": {"ωB97M-V": 2.3, "PBE0-D3(BJ)": 3.0, "r²SCAN-D4": 3.6, "LC-ωPBE-D3(BJ)": 2.9, "CCSD(T)": 1.4, "ωB97M-V in C-PCM": 2.4}, "log10_of_the_dilute_rate_constant_from_the_separate_reactants_by_ωB97M-V_L_per_mol_s": 2.3}, {"celsius": 80, "barrier_by_ωB97M-V_kJ_per_mol": 70.0, "log10_of_the_rate_per_second_with_1_mol_per_L_of_etchant": {"ωB97M-V": 2.5, "PBE0-D3(BJ)": 3.2, "r²SCAN-D4": 3.7, "LC-ωPBE-D3(BJ)": 3.1, "CCSD(T)": 1.8, "ωB97M-V in C-PCM": 2.6}}, {"celsius": 160, "barrier_by_ωB97M-V_kJ_per_mol": 84.3, "log10_of_the_rate_per_second_with_1_mol_per_L_of_etchant": {"ωB97M-V": 2.8, "PBE0-D3(BJ)": 3.3, "r²SCAN-D4": 3.7, "LC-ωPBE-D3(BJ)": 3.3, "CCSD(T)": 2.2, "ωB97M-V in C-PCM": 2.9}}], "another_path": {"mechanism": "associative: the centre takes a new group, and the bond breaks afterwards", "points": ["the reactants' complex", {"point": "saddle 3", "what": "Between the two ends of its descents, Si2–O10 forms and H15 moves from O6 to O5.", "unstable_mode_per_cm": "408i", "that_mode_mostly_changes": ["O6–H15", "O5–H15"], "free_energy_at_25_C_kJ_per_mol": {"ωB97M-V": 60.2, "PBE0-D3(BJ)": 56.2, "r²SCAN-D4": 52.8, "LC-ωPBE-D3(BJ)": 57.0, "CCSD(T)": 65.4, "ωB97M-V in C-PCM": 60.0}, "energy_without_thermal_terms_by_ωB97M-V_kJ_per_mol": 8.9, "centre": "Si2", "centre's_charge": 1.91, "centre's_neighbours": [{"atoms": "Si2–O5", "group": "OH₂, which leaves", "length_ang": 1.744, "bond_order": 0.54, "charge": -0.74, "hydrogen_bonds_accepted": 0}, {"atoms": "Si2–O1", "group": "OH", "length_ang": 1.685, "bond_order": 0.66, "charge": -0.95, "hydrogen_bonds_accepted": 0, "angle_from_the_leaving_atom": 94}, {"atoms": "Si2–O3", "group": "OH", "length_ang": 1.649, "bond_order": 0.74, "charge": -0.91, "hydrogen_bonds_accepted": 0, "angle_from_the_leaving_atom": 117}, {"atoms": "Si2–O4", "group": "OH", "length_ang": 1.651, "bond_order": 0.74, "charge": -0.91, "hydrogen_bonds_accepted": 0, "angle_from_the_leaving_atom": 115}, {"atoms": "Si2–O10", "group": "O(P)", "length_ang": 2.003, "bond_order": 0.36, "charge": -0.99, "hydrogen_bonds_accepted": 0, "angle_from_the_leaving_atom": 83}], "other_changing_bonds": [{"atoms": "O5–H15", "length_ang": 1.137, "bond_order": 0.48}, {"atoms": "O6–H15", "length_ang": 1.292, "bond_order": 0.34}]}, "intermediate 2", "saddle 2", "the products' complex"], "barrier_at_25_C_kJ_per_mol": {"ωB97M-V": 60.2, "PBE0-D3(BJ)": 56.2, "r²SCAN-D4": 52.8, "LC-ωPBE-D3(BJ)": 57.0, "CCSD(T)": 65.4, "ωB97M-V in C-PCM": 60.0}}, "net_reaction": {"about": "That bond's reaction with the neutral reagent, between separate molecules in the continuum with no explicit water, each at 1 mol/L but for water, which is pure. Against eight measured equilibria, ωB97M-V's net reactions are 28 kJ/mol (109%) too favourable for the four in which HF replaces a borate's OH, and 6 (47%) off on average for the rest.", "smiles": "O=P(O)(O)O + O[Si](O)(O)O >> O + O=P(O)(O)O[Si](O)(O)O", "free_energy_at_25_C_kJ_per_mol": {"ωB97M-V": 7.4, "PBE0-D3(BJ)": 7.0, "r²SCAN-D4": 8.4, "LC-ωPBE-D3(BJ)": 5.6, "CCSD(T)": 5.8, "ωB97M-V in C-PCM": 5.6}, "energy_without_thermal_terms_by_ωB97M-V_kJ_per_mol": -11.2}, "other_saddles_or_held_points": {"about": "These are the structures' own B3LYP-D4 energies, with no thermal terms, above the reactants' complex. None is on the paths above.", "list": [{"between": ["the reactants' complex", "an adduct"], "is_a_saddle": true, "energy_kJ_per_mol": 58.1, "changing_bonds_ang": ["Si–O 2.14"]}, {"between": ["intermediate 1", "an adduct"], "is_a_saddle": true, "energy_kJ_per_mol": 71.1, "changing_bonds_ang": ["O–H 1.19", "O–H 1.23"]}, {"between": ["intermediate 2", "an adduct"], "is_a_saddle": true, "energy_kJ_per_mol": 71.8, "changing_bonds_ang": ["O–H 1.19", "O–H 1.23"]}]}, "starts_in_the_search": 10997, "series": ["Si–OH, with OH or OSiH₃ on the centre, in which what changes is the number of OSiH₃ groups on the centre", "Si–OH, with OH or F on the centre, in which what changes is the number of F groups on the centre", "Si(OH)₃ bound to a precursor's leftover group, in which what changes is the group that leaves", "Si–OH, with OH or CH₃ on the centre, in which what changes is the number of CH₃ groups on the centre", "Si(OH)₃–OH with each etchant"], "structures_ang": {"the separate cluster": ["O -0.570 -1.533 0.011", "Si 0.000 -0.001 0.001", "O -1.111 1.107 -0.460", "O 1.263 -0.134 -1.029", "O 0.416 0.558 1.480", "H -1.345 -1.737 0.555", "H -1.536 1.007 -1.324", "H 1.793 0.654 -1.218", "H 1.091 0.079 1.984"], "the reactants' complex": ["O -2.152 -1.685 1.791", "Si -1.162 -0.843 0.820", "O -2.152 -0.282 -0.343", "O 0.093 -1.724 0.218", "O -0.328 0.353 1.585", "O 2.643 1.861 -2.035", "P 1.671 1.107 -1.229", "O 0.142 1.255 -1.665", "O 1.731 1.526 0.289", "O 1.884 -0.445 -1.335", "H -1.802 -2.110 2.589", "H -1.729 0.244 -1.044", "H 1.275 -1.000 -0.772", "H -0.825 1.040 2.057", "H -0.092 -2.593 -0.174", "H -0.210 2.162 -1.611", "H 1.013 1.134 0.858"], "saddle 1": ["O -1.481 0.653 -0.283", "Si -0.371 -0.170 -1.341", "O -0.264 -1.822 -1.264", "O 0.777 0.721 -2.134", "O -1.545 -0.109 -2.557", "O 1.024 -1.085 2.574", "P 0.674 0.178 1.697", "O 1.835 1.113 2.207", "O -0.709 0.730 1.989", "O 0.814 -0.108 0.211", "H -2.399 0.787 -0.571", "H 0.368 -2.164 -0.615", "H 1.594 0.872 -1.635", "H -1.295 -0.519 -3.396", "H 0.404 -1.832 2.487", "H 1.854 2.000 1.807", "H -1.279 0.756 0.826"], "intermediate 1": ["O -0.079 -0.238 1.894", "Si -0.684 0.323 0.468", "O -1.388 1.812 0.409", "O -2.443 -0.267 1.290", "O -1.009 -0.760 -0.746", "O 0.832 0.826 -0.243", "P 1.925 0.179 -1.126", "O 2.551 -0.905 -0.137", "O 1.176 -0.622 -2.272", "O 2.920 1.107 -1.694", "H 0.886 -0.213 1.975", "H -0.859 2.494 -0.032", "H -2.431 -0.333 2.261", "H -1.773 -1.347 -0.655", "H -3.223 0.266 1.059", "H 3.311 -1.397 -0.495", "H 0.286 -0.925 -1.955"], "intermediate 2": ["O 0.577 -1.658 0.752", "Si 0.697 -0.027 0.551", "O 2.181 0.674 0.410", "O -0.599 0.923 0.960", "O 1.125 -0.075 2.533", "O -0.731 0.382 -3.459", "P -0.951 0.152 -2.019", "O -1.820 1.316 -1.385", "O -1.705 -1.217 -1.695", "O 0.328 0.022 -1.158", "H 0.298 -2.155 -0.032", "H 2.411 0.966 -0.485", "H -0.799 1.060 1.897", "H 1.389 -0.949 2.870", "H 1.805 0.554 2.832", "H -1.658 1.373 -0.409", "H -2.549 -1.341 -2.164"], "saddle 2": ["O 1.343 -0.111 -0.674", "Si -0.287 -0.097 -0.564", "O -0.890 1.117 0.352", "O -1.098 -0.505 -1.906", "O 0.157 2.037 -2.082", "O -0.380 -2.856 2.598", "P 0.010 -1.594 1.959", "O -0.526 -0.345 2.775", "O 1.586 -1.463 1.854", "O -0.520 -1.387 0.492", "H 1.809 0.652 -1.046", "H 0.691 1.844 -2.869", "H -1.722 -1.247 -1.863", "H -0.679 2.375 -2.441", "H -0.723 2.035 0.086", "H -0.666 0.460 2.229", "H 1.898 -0.914 1.100"], "the products' complex": ["O -0.358 -0.159 -1.764", "Si -1.253 0.834 -0.855", "O -1.053 2.388 -1.283", "O -2.858 0.624 -0.988", "O 1.044 -2.149 -0.549", "O 0.754 -1.024 1.819", "P 0.363 0.491 1.723", "O 0.104 1.057 3.057", "O 1.487 1.229 0.873", "O -0.857 0.596 0.745", "H 0.144 -0.913 -1.364", "H -0.158 2.740 -1.397", "H -3.250 -0.238 -0.782", "H 1.964 -2.230 -0.851", "H 0.664 -3.040 -0.630", "H 0.904 -1.498 0.943", "H 2.358 1.293 1.302"], "saddle 3": ["O 0.279 3.078 0.397", "Si -0.185 1.513 -0.021", "O 0.186 1.720 -1.615", "O -1.706 1.575 0.617", "O 1.021 0.757 0.987", "O 1.193 -1.619 0.669", "P 0.025 -1.726 -0.296", "O -1.012 -2.822 0.175", "O 0.439 -2.252 -1.722", "O -0.633 -0.379 -0.502", "H -0.003 3.380 1.271", "H 0.070 0.935 -2.168", "H -2.210 0.751 0.561", "H 1.729 1.310 1.357", "H 1.244 -0.357 0.937", "H -1.310 -2.742 1.099", "H 0.874 -3.123 -1.747"]}, "run_times": ["search by a learned potential (OrbMol-v2) plus a model of solvation, 2 runs (14 to 17 atoms): 189 to 1,039 s each on 16 vCPUs (AMD EPYC).", "convergence of saddles, with the descents to their ends, by B3LYP-D4 in C-PCM water, in PySCF, 6 runs (17 atoms): 265 to 595 s each on 8 vCPUs (AMD EPYC, Intel Xeon).", "relaxation of the lowest candidates by B3LYP-D4 in C-PCM water, in PySCF, 5 runs (14 to 17 atoms): 153 to 327 s each on 8 vCPUs (AMD EPYC, Intel Xeon).", "vibrations by B3LYP-D4 in C-PCM water, in PySCF, 8 runs (14 to 17 atoms): 196 to 302 s each on 16 vCPUs (AMD EPYC).", "def2-TZVPD single points in PySCF, in four functionals in SMD water, and in ωB97M-V also in C-PCM and a vacuum, 14 runs (3 to 17 atoms): 18 to 560 s each on 4 vCPUs (AMD EPYC, Intel Xeon).", "search by a learned potential (OrbMol-v2) plus a model of solvation, 3 runs (3 to 9 atoms): 10 to 208 s each on 4 vCPUs (AMD EPYC).", "relaxation of the lowest candidates by B3LYP-D4 in C-PCM water, in PySCF, 3 runs (3 to 9 atoms): 17 to 66 s each on 4 vCPUs (AMD EPYC).", "vibrations by B3LYP-D4 in C-PCM water, in PySCF, 3 runs (3 to 9 atoms): 7 to 79 s each on 4 vCPUs (AMD EPYC)."]}